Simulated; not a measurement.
{"material": "amorphous SiO₂/largely crystalline HfO₂ with an oxide layer of Nd", "family": "dipole layers between amorphous silica and largely crystalline hafnia", "design": {"dopant": "Nd", "codopant": null, "share": 50}, "added_cations_1e14_per_cm2": {"Nd": 7.26}, "method": "Learned potentials made this structure. NEP89 quenched the two films, and PET-MAD relaxed them, and then, with every mass set to 25 u, melted the middle of the stack at 5000 K, held it at 3200 K for 4.5 ps, cooled it to 1400 K in 9 ps and then to 100 K, and relaxed it. r²SCAN in our DFT code at 500 eV (PAW, Γ point, dipole correction) then relaxed it for up to 12 steps, towards 0.12 eV/Å. Atoms tagged 0 stayed where the potentials put them, and those tagged 2 moved as one body. The undoped stacks' and crystalline oxides' values were calculated beforehand in our DFT code, with the same PAW files. A threshold shift is the vacuum step of a blank, which is the same stack with a layer of HfO₂, less this stack's. The learned potential is poor for open 4f shells, so it melted La in place of Nd, and only the DFT relaxation tells the two apart. There Nd is trivalent, with its 4f electrons held in the core, so their levels are left out of the gap.", "check_against_measurements": "This method missed its check: for six elements, differences between mean shifts were 0.32 V off, where 0.25 was allowed and predicting no change gives 0.44. That supports a large change's direction, and not its size. The other quantities are unchecked. No measured shift was compared for Nd.", "limits": "There is no silicon channel, gate metal or fixed charge, and the layer was put at the interface by hand. The potentials have no explicit long-range electrostatics. PET-MAD's energies favour large dipoles more than r²SCAN's do, so it probably exaggerates differences between layers. The slab's free faces can set its gap. The melt's height is fixed by an assumed volume for each oxide, which the added thickness mostly repeats.", "note": "This is one small glass. Its step scatters from glass to glass by 0.6 to 1.2 V, depending on the layer, so only the mean of many is a prediction. A state's shares are as our DFT code divides it among the atoms, and another division would give other shares.", "caution": "Some of these results are doubtful; see the notes after them.", "zero_of_the_shifts": "The blank only adds HfO₂ to HfO₂, which should shift nothing, yet its vacuum step lies 0.26 ± 0.05 V from that of the stack with no layer, for an unknown cause. So the zero of these shifts is unsure by about that much, and those from the blank were mostly more negative than the measured ones.", "threshold_shift_of_all_cells_V": {"mean": -0.508, "standard_error": 0.069, "cells": 127, "mean_from_the_stack_with_no_layer": -0.242}, "r2SCAN": {"vacuum_step_hafnia_less_silica_eV": -0.871, "slab_gap_eV": 4.337, "highest_filled_state_shares": {"O": 0.94, "Si": 0.01, "Hf": 0.02, "Nd": 0.03}, "lowest_empty_state_shares": {"O": 0.4, "Si": 0.0, "Hf": 0.6, "Nd": 0.0}, "threshold_shift_V": -0.59, "largest_force_left_eV_per_angstrom": 0.386, "dopants": {"Nd": {"effective_coordination_number": 5.06, "oxygen_bond_angstrom": 2.374, "share_of_its_oxygens_on_Si": 0.48, "share_of_its_oxygens_on_Hf": 0.55}}, "Si_O_Si_bridges": 41, "oxygens_on_one_Si": 14, "O_O_bonds": 0}, "structure_from_the_learned_potentials": {"cell_angstrom": [10.5, 10.5, 30.0], "elements": "O Si O O O O O O O O O O O Si Si Si O O Si Si O O O O Si Si O Si Si O Si O Si O O O O Si O Si Si O O O Si O O O O O Si O O O O O O O Si O Si O Si O O Si Si Si Si O O O Hf O O Hf Hf O O O O O O O O O O O O Hf O O O Hf O Hf O O O O O O Hf O Hf O O Hf Hf Hf O O Hf O O O Hf Hf O O O O Hf O Hf Hf O Hf O Hf O Hf O O Hf Hf O O O Hf O O O Hf O Nd Nd O Nd O Nd Nd O O O O O O Nd Nd Nd O O O", "tags": "01100111000100001100110111110001100100111000001010010110000111100011001111121122222111212221111211212221112211212222112211212122112221122211121211111111111111111111", "positions_angstrom": [[9.02, 7.674, 6.33], [9.828, 8.328, 11.62], [5.586, 5.98, 10.616], [6.569, 7.898, 8.94], [5.704, 0.952, 7.982], [3.198, 7.763, 10.828], [6.297, 1.093, 12.365], [2.828, 1.779, 9.775], [7.184, 9.766, 6.392], [5.627, 4.313, 5.764], [6.888, 3.154, 7.649], [1.279, 3.063, 11.267], [9.786, 10.264, 6.29], [10.114, 6.482, 6.668], [3.222, 9.884, 6.61], [6.782, 3.162, 6.021], [9.792, 7.318, 12.89], [0.111, 3.819, 15.997], [4.653, 4.762, 7.03], [9.652, 3.538, 6.305], [5.785, 4.16, 12.601], [0.517, 7.839, 10.597], [3.261, 10.345, 8.162], [5.835, 2.202, 10.057], [10.178, 2.403, 15.323], [1.866, 7.081, 10.166], [2.093, 10.031, 10.599], [10.015, 5.963, 13.745], [9.175, 4.836, 8.927], [6.327, 1.685, 5.53], [5.993, 0.391, 6.458], [7.152, 10.338, 10.146], [3.454, 9.311, 11.266], [0.166, 2.249, 6.163], [3.303, 5.57, 6.605], [0.229, 4.89, 12.743], [5.41, 5.811, 7.996], [2.508, 6.942, 7.022], [7.128, 0.351, 15.136], [5.966, 0.701, 10.844], [7.689, 8.918, 9.613], [2.224, 7.022, 8.615], [3.272, 8.268, 6.53], [9.987, 6.098, 8.26], [8.67, 9.215, 6.821], [1.891, 0.118, 5.989], [8.421, 8.117, 10.808], [4.352, 3.371, 7.866], [4.699, 10.165, 10.693], [10.084, 5.055, 5.858], [0.534, 0.724, 6.692], [9.717, 4.403, 10.39], [1.067, 7.062, 6.311], [3.479, 9.351, 12.864], [3.882, 5.786, 12.885], [8.748, 9.251, 8.442], [8.274, 3.358, 5.449], [9.363, 3.619, 7.888], [5.638, 2.512, 8.455], [3.206, 2.009, 12.554], [7.308, 1.726, 15.897], [3.812, 4.008, 10.88], [0.607, 4.514, 11.246], [4.597, 10.316, 5.89], [0.81, 0.624, 8.322], [6.348, 6.304, 9.196], [2.886, 2.7, 11.12], [4.757, 5.078, 11.72], [2.168, 0.381, 9.212], [7.698, 5.417, 9.191], [8.884, 2.049, 16.295], [1.646, 5.553, 10.618], [1.343, 5.262, 16.718], [8.934, 8.295, 19.039], [7.205, 9.131, 20.818], [1.995, 0.782, 24.118], [2.006, 10.056, 20.308], [8.644, 5.273, 14.232], [3.744, 7.18, 24.55], [3.744, 9.987, 24.491], [7.243, 9.989, 24.499], [7.246, 1.931, 24.549], [3.745, 4.738, 24.496], [3.196, 9.647, 18.587], [1.606, 1.599, 18.346], [6.536, 1.818, 17.31], [8.985, 4.784, 22.542], [3.057, 4.932, 15.725], [8.994, 7.506, 22.735], [8.994, 0.784, 24.121], [5.493, 10.032, 22.537], [3.919, 1.309, 15.498], [1.835, 4.327, 18.561], [5.229, 10.021, 20.407], [0.046, 6.118, 20.361], [1.995, 6.032, 24.123], [0.606, 6.254, 14.914], [8.976, 3.663, 18.838], [8.984, 10.033, 22.537], [3.465, 0.942, 20.469], [7.243, 4.74, 24.504], [5.494, 4.784, 22.542], [5.496, 0.783, 24.122], [7.425, 6.122, 20.32], [5.605, 5.002, 20.37], [5.06, 6.575, 19.265], [3.744, 1.928, 24.549], [0.246, 3.369, 23.023], [0.052, 2.194, 19.339], [1.914, 5.168, 20.381], [1.992, 4.78, 22.54], [0.346, 0.796, 20.7], [3.747, 8.618, 23.02], [1.996, 2.254, 22.731], [5.495, 7.505, 22.737], [1.992, 10.029, 22.536], [3.826, 7.854, 18.107], [9.22, 9.841, 20.36], [0.242, 9.988, 24.488], [0.246, 7.18, 24.549], [5.887, 1.308, 19.929], [0.332, 8.703, 20.931], [0.245, 8.617, 23.019], [3.677, 8.843, 20.974], [7.245, 3.374, 23.026], [0.415, 7.527, 18.835], [7.246, 7.182, 24.551], [3.746, 3.369, 23.022], [0.288, 3.594, 20.838], [9.002, 4.89, 20.479], [0.246, 1.929, 24.548], [8.993, 6.034, 24.126], [5.497, 2.256, 22.737], [5.787, 3.876, 18.777], [7.031, 7.606, 18.944], [5.496, 6.033, 24.127], [8.995, 2.257, 22.735], [0.244, 4.738, 24.494], [0.634, 9.535, 18.633], [7.232, 2.393, 19.085], [3.73, 4.087, 20.688], [1.995, 7.503, 22.733], [10.122, 6.096, 17.627], [7.244, 8.623, 23.023], [2.342, 6.94, 19.597], [3.776, 2.41, 18.775], [4.206, 3.378, 14.399], [1.524, 9.252, 14.637], [5.072, 10.195, 14.583], [1.943, 7.288, 17.19], [1.14, 0.454, 13.157], [1.842, 10.2, 16.662], [6.778, 3.01, 14.99], [7.172, 6.682, 17.269], [0.894, 1.374, 15.398], [9.695, 2.32, 13.784], [8.795, 1.037, 19.258], [5.64, 9.012, 18.657], [8.312, 4.981, 16.522], [2.753, 7.292, 14.426], [7.728, 3.047, 12.789], [10.046, 9.83, 12.079], [4.117, 8.411, 16.133], [7.28, 3.594, 20.91]]}, "structure_after_r2SCAN": {"cell_angstrom": [10.5, 10.5, 30.0], "elements": "O Si O O O O O O O O O O O Si Si Si O O Si Si O O O O Si Si O Si Si O Si O Si O O O O Si O Si Si O O O Si O O O O O Si O O O O O O O Si O Si O Si O O Si Si Si Si O O O Hf O O Hf Hf O O O O O O O O O O O O Hf O O O Hf O Hf O O O O O O Hf O Hf O O Hf Hf Hf O O Hf O O O Hf Hf O O O O Hf O Hf Hf O Hf O Hf O Hf O O Hf Hf O O O Hf O O O Hf O Nd Nd O Nd O Nd Nd O O O O O O Nd Nd Nd O O O", "tags": "01100111000100001100110111110001100100111000001010010110000111100011001111121122222111212221111211212221112211212222112211212122112221122211121211111111111111111111", "positions_angstrom": [[9.02, 7.674, 6.33], [9.855, 8.444, 11.529], [5.54, 6.045, 10.581], [6.569, 7.898, 8.94], [5.704, 0.952, 7.982], [3.097, 7.78, 10.862], [6.201, 0.987, 12.296], [2.807, 1.816, 9.704], [7.184, 9.766, 6.392], [5.627, 4.313, 5.764], [6.888, 3.154, 7.649], [1.224, 3.099, 11.185], [9.786, 10.264, 6.29], [10.114, 6.482, 6.668], [3.222, 9.884, 6.61], [6.782, 3.162, 6.021], [10.011, 7.4, 12.748], [0.293, 3.966, 15.845], [4.653, 4.762, 7.03], [9.652, 3.538, 6.305], [5.796, 4.126, 12.391], [0.472, 8.025, 10.401], [3.261, 10.345, 8.162], [5.849, 2.199, 10.052], [10.115, 2.606, 15.279], [1.783, 7.147, 10.135], [2.146, 10.107, 10.668], [10.148, 6.092, 13.69], [9.175, 4.836, 8.927], [6.327, 1.685, 5.53], [5.993, 0.391, 6.458], [7.169, 10.35, 10.104], [3.522, 9.308, 11.234], [0.166, 2.249, 6.163], [3.303, 5.57, 6.605], [0.191, 4.868, 12.756], [5.41, 5.811, 7.996], [2.508, 6.942, 7.022], [7.36, 0.691, 14.851], [5.928, 0.659, 10.742], [7.688, 8.908, 9.603], [2.224, 7.022, 8.615], [3.272, 8.268, 6.53], [9.987, 6.098, 8.26], [8.67, 9.215, 6.821], [1.891, 0.118, 5.989], [8.406, 8.144, 10.826], [4.352, 3.371, 7.866], [4.682, 10.157, 10.492], [10.084, 5.055, 5.858], [0.534, 0.724, 6.692], [9.654, 4.391, 10.4], [1.067, 7.062, 6.311], [3.939, 9.235, 12.766], [3.872, 5.736, 12.83], [8.748, 9.251, 8.442], [8.274, 3.358, 5.449], [9.363, 3.619, 7.888], [5.638, 2.512, 8.455], [3.113, 2.059, 12.48], [7.223, 1.989, 15.744], [3.748, 4.053, 10.773], [0.537, 4.542, 11.252], [4.597, 10.316, 5.89], [0.81, 0.624, 8.322], [6.348, 6.304, 9.196], [2.827, 2.745, 11.038], [4.727, 5.09, 11.627], [2.168, 0.381, 9.212], [7.698, 5.417, 9.191], [8.709, 2.604, 16.233], [1.501, 5.654, 10.641], [1.595, 5.417, 16.481], [9.512, 8.552, 18.702], [7.829, 9.465, 20.378], [2.645, 1.085, 23.683], [2.602, 10.44, 19.867], [8.776, 5.582, 14.324], [4.394, 7.484, 24.115], [4.394, 10.291, 24.056], [7.893, 10.293, 24.064], [7.896, 2.234, 24.114], [4.395, 5.041, 24.061], [3.527, 9.755, 18.136], [2.329, 1.742, 18.058], [6.486, 1.888, 17.163], [9.635, 5.088, 22.107], [3.306, 5.002, 15.6], [9.644, 7.809, 22.3], [9.644, 1.087, 23.686], [6.143, 10.336, 22.102], [4.066, 1.411, 15.356], [2.16, 4.386, 18.253], [5.872, 10.399, 20.042], [0.749, 6.437, 20.118], [2.645, 6.336, 23.688], [0.862, 6.396, 14.736], [9.612, 3.923, 18.474], [9.634, 10.336, 22.102], [4.194, 1.207, 19.966], [7.893, 5.044, 24.069], [6.144, 5.088, 22.107], [6.146, 1.086, 23.687], [8.062, 6.414, 19.832], [6.294, 5.257, 19.897], [5.687, 6.864, 18.912], [4.395, 2.232, 24.114], [0.896, 3.672, 22.588], [0.738, 2.542, 18.901], [2.528, 5.365, 19.99], [2.642, 5.083, 22.105], [0.96, 1.163, 20.312], [4.397, 8.921, 22.585], [2.646, 2.557, 22.296], [6.145, 7.809, 22.302], [2.642, 10.332, 22.1], [4.346, 8.064, 17.772], [9.885, 10.177, 19.884], [0.893, 10.291, 24.053], [0.896, 7.484, 24.114], [6.638, 1.693, 19.705], [1.01, 9.014, 20.503], [0.895, 8.921, 22.584], [4.305, 9.181, 20.531], [7.895, 3.677, 22.591], [0.971, 7.821, 18.53], [7.896, 7.485, 24.116], [4.396, 3.672, 22.587], [0.9, 3.885, 20.46], [9.67, 5.236, 20.021], [0.897, 2.232, 24.113], [9.644, 6.338, 23.691], [6.147, 2.559, 22.302], [6.655, 4.302, 18.169], [7.557, 8.012, 18.603], [6.146, 6.337, 23.692], [9.645, 2.56, 22.3], [0.894, 5.042, 24.059], [1.028, 9.886, 18.297], [7.881, 2.652, 18.619], [4.408, 4.335, 20.15], [2.645, 7.806, 22.298], [10.482, 6.28, 17.588], [7.894, 8.926, 22.588], [2.996, 7.069, 19.129], [4.455, 2.662, 18.302], [4.224, 3.494, 14.195], [1.804, 9.529, 14.306], [5.316, 10.293, 14.394], [2.266, 7.475, 16.817], [0.968, 0.686, 13.097], [2.237, 10.504, 16.349], [6.575, 3.163, 14.8], [7.618, 7.283, 16.843], [0.622, 1.376, 15.445], [9.648, 2.468, 13.733], [9.456, 1.342, 18.768], [6.078, 9.357, 18.291], [8.567, 5.347, 16.538], [2.958, 7.483, 14.27], [7.577, 2.814, 12.728], [9.996, 9.956, 11.99], [4.491, 8.525, 15.753], [7.937, 3.893, 20.449]]}, "notes_on_the_results": {"known_limit": "Where our DFT code holds a lanthanide's 4f shell in the core, it uses pslibrary's PAW files with an added f projector. That projector was set by agreement with VASP, so a repeat in VASP isn't wholly independent. "}, "run_times": ["melt and quench of 2 cells with the learned potential PET-MAD, 64 runs (164 atoms): 2,869 to 5,592 s each on 4 vCPUs (AMD EPYC, Intel Xeon).", "r²SCAN relaxation in our DFT code, 127 runs (164 atoms): 146 to 1,504 s each on 16 vCPUs (AMD EPYC, Intel Xeon).", "HSE06 single point in our DFT code, 4 runs (164 atoms): 504 to 680 s each on 16 vCPUs (AMD EPYC, Intel Xeon)."]}